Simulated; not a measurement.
{"formula": "Nb5Mo4Rh", "space_group": "P4/mmm", "property": "optical response and colour of a metal", "method": {"name": "r²SCAN", "program": "dft", "known_error": "In our tests on 21 metals, its reflectance near 633 nm missed the measured one by 4 percentage points in the median, but by 19 to 28 in copper, TiN and AuAl₂, and in an earlier test by 38 in VN."}, "notes": ["The spectrum is that of independent particles, without local fields or spin–orbit coupling. The free electrons' damping isn't calculated, but taken as 0.1 eV. The transitions between bands are smeared by 0.1 eV, and their lifetimes, which would smooth peaks and dips, are left out.", "A reflectance is a flat surface's at normal incidence, and the colour is that of its mirror reflection in daylight. They and ε are means over polarisations. The film is free-standing and has that mean ε, and the sunlight is AM1.5G. The sphere is far smaller than the wavelength, and a value for a range is a mean over photon energy.", "The lowest plasmon is taken as the first energy at which ε₁ rises through zero with an ε₂ under 2, or under 5 if that zero is sharp. The strongest peak of energy loss can lie far higher. Over 8 eV ε₁ often grazes zero, so the plasmon can be many eV wide, and another zero could have counted. Its energy hasn't been tested against measurement."], "values": {"unscreened_plasma_energy_of_free_electrons_eV": 4.92, "least_unscreened_plasma_energy_over_polarisations_eV": 4.06, "polarisation_of_plasmon_and_onset": "across c", "lowest_plasmon_eV": 11.16, "interband_onset_eV": null, "reflectance_percent": {"450 nm": 56, "550 nm": 60, "633 nm": 65, "650 nm": 66}, "permittivity_at_633_nm": {"ε1": -9.3, "ε2": 27}, "interband_ε2": {"0.5 eV": 151, "0.75 eV": 77, "1 eV": 60, "1.25 eV": 50, "1.5 eV": 44, "2 eV": 26, "3 eV": 20, "5 eV": 19}, "plasmonic_quality_−ε1/ε2_at_633_nm": 0.35, "colour_CIELAB": {"L*": 82, "a*": 3, "b*": 4, "C*": 5}, "sunlight_absorbed_by_an_opaque_piece_percent": 33, "daylight_through_a_10_nm_film_percent": 18, "width_of_hyperbolic_range_eV": 0.0, "absorption_of_a_small_sphere_in_water_um2_per_um3": {"400 to 700 nm": 11, "700 to 1350 nm": 2.9}, "mean_interband_ε2_from_800_to_2500_nm": 68}, "structure": {"cell": {"a": 3.219, "c": 15.997}, "sites": [["Nb", "1a", 0, 0, 0], ["Nb", "2g", 0, 0, 0.2017], ["Nb", "2g", 0, 0, 0.399], ["Mo", "2h", 0.5, 0.5, 0.1003], ["Mo", "2h", 0.5, 0.5, 0.3033], ["Rh", "1d", 0.5, 0.5, 0.5]], "relaxed_in": "r²SCAN", "starting_structure": "a calculated one from the Alexandria database"}, "ground_state": {"method": "r²SCAN", "program": "dft", "energy_above_hull_meV_per_atom": 28, "magnetic_order": "none"}, "notes_on_the_results": {"notes": ["The free electrons' plasma energy is 4.92 eV (5.3 across c and 4.1 along c). The plasmon is given for light polarised across c, where the crystal conducts best. That polarisation's ε₁ first rises through zero at 3.07 eV, but with an ε₂ of 20 that is too damped to count as a plasmon. The lowest zero that is sharp, or has little loss, is the plasmon at 11.16 eV.", "For light polarised across c, the ε₂ of the transitions between bands is already over 1 at 0.3 eV, the lowest energy that is looked at, so no onset is given. A clear window, in which it stays under 1 just above the plasmon, is looked for only where the plasmon lies under 5 eV.", "The absorption of a small sphere of it in water has no strong, clear peak between 0.5 and 5 eV, but rises to 27 μm² per μm³ by 5 eV. The sphere's plasmon needs ε₁ near −3.5 and a small ε₂.", "From 3.62 eV to 4.07 eV, ε₁ is negative for one polarisation and positive for another, and that is the widest of several such stretches. But to count as hyperbolic it has to be larger in size than ε₂ in both, and no such range is 0.05 eV wide. Within that stretch it comes nearest at 3.74 eV, where ε is −0.95 + 22i across c and 0.89 + 21i along c."]}, "run_times": {"this_property": ["r²SCAN single point with independent-particle optics (10 atoms, 392 k-points, 171 bands, k·p interpolation between the k-points): 5.0 min on 4 vCPUs (Intel Xeon)."]}}